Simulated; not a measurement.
{"material": "K₀.₅Ag₀.₅TaO₃/KTa₀.₅Nb₀.₅O₃ on SrTiO₃(001)", "family": "junctions of perovskite oxides", "design": {"substrate": "SrTiO3", "face": "001", "first": "K0.5Ag0.5TaO3", "second": "KTa0.5Nb0.5O3"}, "junction": "K₀.₅Ag₀.₅TaO₃/KTa₀.₅Nb₀.₅O₃ on SrTiO₃(001)", "structure": "perovskite", "substrate": "SrTiO₃", "face": "(001)", "method": {"program": "dft", "version": "0.2.0 for most permittivities and relaxations of superlattices", "settings": "PAW at 520 eV. Each layer is relaxed in r²SCAN as a strained bulk crystal. Its band edges are those of a dielectric-dependent hybrid, which is PBE0 with its share of exact exchange set once to the inverse of the layer's electronic permittivity in r²SCAN. r²SCAN adds the shifts from a finer k-mesh and from spin–orbit coupling. The potentials at the atoms of an r²SCAN superlattice line up the two layers, whose middles are held while the interfaces relax, and the barriers are the mean of its two interfaces'."}, "check_against_measurements": {"summary": "The barrier for holes was compared with five measured junctions (Schafranek et al., 2011; Treske et al., 2015; Baniecki et al., 2017; Kim et al., 2019; Hoffmann et al., 2026), which are too few for a verdict. Two of the five are photoemission values that their authors think 0.3 and 0.4 eV too small, and two more junctions were left out since laboratories disagree. Its mean error was 0.58 eV in a value, more than the measured values' mean size of 0.34 eV, and 0.43 eV in a change between two junctions, which beats predicting no change (0.73 eV) only through one of the five. Two barriers calculated as 1.1 eV were measured as 0.16 and 0.30 eV, and one calculated as −0.54 eV as 0.15 eV. HSE06, which hadn't been chosen beforehand, did better on the same five, with 0.37 eV in a value and 0.16 eV in a change. The barrier for electrons did worse than predicting no change, with a mean error of 1.2 eV on six junctions, whose values were derived from valence offsets and gaps, or from tunnelling fits that their authors call underestimates (Kim et al., 2017 and 2019; Cho et al., 2021). Alloys and the gaps are unchecked.", "properties": {"barrier for holes": {"bar": "missed, with too few cases, an error in a change of 0.43 eV, against a bar of 0.35 and 0.73 for predicting no change, and an error in a value of 0.58 eV, against a bar of 0.17", "least_change_taken_as_resolved": "0.75 eV"}}, "failed": {"barrier for electrons": "an error in a change of 0.83 eV, against a bar of 0.13 and 0.27 for predicting no change"}}, "warnings": "An alloy is one small ordered cell, the interfaces are undoped, and the atoms don't vibrate. Whether a layer could be grown, or would relax its strain, separate or take another structure, is untested. Each bulk layer keeps a centre of inversion, so a ferroelectric is calculated unpolarised. The superlattice's free planes can polarise. In five junctions with a titanate, barring their moves in the plane changed the r²SCAN line-up by up to 0.05 eV. Relaxed in the DFT code's r²SCAN, eleven alloys' lattice constants lay from 0.1% below to 0.8% above the interpolated ones, so an alloy's strains can be out by that much. Two B cations in equal amounts are in rock-salt order, whose gap may be far from a random alloy's. The layers share an AO plane at one interface and a BO₂ plane at the other, and the barriers are the mean of the two. Those planes leave no charge even where the cations' valences differ, so any electron gas is left out.", "definitions": "The barrier for electrons is the second layer's conduction edge less the first's, and that for holes is the first's valence edge less the second's. Of the four methods, the last is the result, and the only one that the check against measurements speaks of. The substrate only sets the lattice in the plane. Strain is positive under tension, against a lattice that in an alloy is interpolated linearly between calculated ones.", "barriers_from_the_first_layer_into_the_second_eV": {"r²SCAN": {"electrons": -0.489, "holes": 0.372}, "HSE06": {"electrons": -0.527, "holes": 0.268}, "dielectric-dependent hybrid": {"electrons": -0.518, "holes": 0.321}, "that hybrid with spin–orbit coupling": {"electrons": -0.474, "holes": 0.356}}, "calculated_alignment": "staggered (type II)", "layers": [{"material": "K₀.₅Ag₀.₅TaO₃", "is_an_ordered_model_of_an_alloy": true, "strains_along_the_cell_vectors_in_the_plane_percent": [-1.32, -1.32], "principal_strains_in_the_plane_percent": [-1.32, -1.32], "strain_along_the_growth_percent": 0.89, "mean_bonds_A": {"Ta–O": 1.978}, "mean_B_O_B_angles_degrees": {"in the plane": 167.6, "across the plane": 170.4}, "electronic_permittivity_r2scan": 5.35, "share_of_exact_exchange": 0.187, "orbitals_of_the_edges_r2scan": {"valence": {"O 2p": 0.479, "Ag 4d": 0.52}, "conduction": {"O 2p": 0.009, "Ta 5d": 0.967, "Ag 4d": 0.023}}, "gap_eV": {"r²SCAN": 2.417, "HSE06": 3.485, "dielectric-dependent hybrid": 3.659, "that hybrid with spin–orbit coupling": 3.496}, "structure_before_relaxing_A": {"symbols": ["O", "O", "O", "O", "O", "O", "O", "O", "O", "O", "O", "O", "Ta", "Ta", "Ta", "Ta", "K", "Ag", "K", "Ag"], "cell": [[5.524, 0.0, 0.0], [0.0, 5.524, 0.0], [0.0, 0.0, 7.980465]], "positions": [[1.2429, 1.5191, -0.199506], [4.0049, 1.2429, 0.199506], [1.5191, 4.2811, -0.199506], [4.2811, 4.0049, 0.199506], [0.276208, 0.0, 1.995116], [2.485792, 2.762, 1.995116], [1.2429, 1.5191, 4.189738], [4.0049, 1.2429, 3.790727], [1.5191, 4.2811, 4.189738], [4.2811, 4.0049, 3.790727], [-0.276208, 0.0, 5.985349], [3.038208, 2.762, 5.985349], [0.0, 0.0, 0.0], [2.762, 2.762, 0.0], [0.0, 0.0, 3.990232], [2.762, 2.762, 3.990232], [2.762, 0.0, 1.995116], [0.0, 2.762, 1.995116], [2.762, 0.0, 5.985349], [0.0, 2.762, 5.985349]]}, "structure_after_relaxing_A": {"symbols": ["O", "O", "O", "O", "O", "O", "O", "O", "O", "O", "O", "O", "Ta", "Ta", "Ta", "Ta", "K", "Ag", "K", "Ag"], "cell": [[5.524, 0.0, 0.0], [0.0, 5.524, 0.0], [0.0, 0.0, 7.987172]], "positions": [[1.25953, 1.502472, 7.810759], [4.018122, 1.256121, 0.000107], [1.505878, 4.267879, 7.987065], [4.26447, 4.021528, 0.176414], [0.088741, 0.142979, 1.996793], [2.618862, 2.673316, 1.996793], [1.25953, 1.502472, 4.17], [4.018122, 1.256121, 3.993479], [1.505878, 4.267879, 3.993693], [4.26447, 4.021528, 3.817173], [5.435259, -0.142979, 5.990379], [2.905138, 2.850684, 5.990379], [0.0, 0.0, -0.0], [2.762, 2.762, -0.0], [0.0, 0.0, 3.993586], [2.762, 2.762, 3.993586], [2.783319, -0.021387, 1.996793], [0.015, 2.747021, 1.996793], [2.740681, 0.021387, 5.990379], [-0.015, 2.776979, 5.990379]]}}, {"material": "KTa₀.₅Nb₀.₅O₃", "is_an_ordered_model_of_an_alloy": true, "strains_along_the_cell_vectors_in_the_plane_percent": [-2.18, -2.18], "principal_strains_in_the_plane_percent": [-2.18, -2.18], "strain_along_the_growth_percent": 0.86, "mean_bonds_A": {"Ta–O": 1.972, "Nb–O": 1.974}, "mean_B_O_B_angles_degrees": {"in the plane": 179.9, "across the plane": 180.0}, "electronic_permittivity_r2scan": 5.23, "share_of_exact_exchange": 0.191, "orbitals_of_the_edges_r2scan": {"valence": {"O 2p": 0.999}, "conduction": {"Ta 5d": 0.428, "Nb 4d": 0.568}}, "gap_eV": {"r²SCAN": 2.3, "HSE06": 3.226, "dielectric-dependent hybrid": 3.461, "that hybrid with spin–orbit coupling": 3.378}, "structure_before_relaxing_A": {"symbols": ["O", "O", "O", "O", "O", "O", "O", "O", "O", "O", "O", "O", "Ta", "Nb", "Nb", "Ta", "K", "K", "K", "K"], "cell": [[5.524, 0.0, 0.0], [0.0, 5.524, 0.0], [0.0, 0.0, 8.092222]], "positions": [[1.2429, 1.5191, -0.202307], [4.0049, 1.2429, 0.202307], [1.5191, 4.2811, -0.202307], [4.2811, 4.0049, 0.202307], [0.276198, 0.0, 2.023055], [2.485802, 2.762, 2.023055], [1.2429, 1.5191, 4.248418], [4.0049, 1.2429, 3.843804], [1.5191, 4.2811, 4.248418], [4.2811, 4.0049, 3.843804], [-0.276198, 0.0, 6.069166], [3.038198, 2.762, 6.069166], [0.0, 0.0, 0.0], [2.762, 2.762, 0.0], [0.0, 0.0, 4.046111], [2.762, 2.762, 4.046111], [2.762, 0.0, 2.023055], [0.0, 2.762, 2.023055], [2.762, 0.0, 6.069166], [0.0, 2.762, 6.069166]]}, "structure_after_relaxing_A": {"symbols": ["O", "O", "O", "O", "O", "O", "O", "O", "O", "O", "O", "O", "Ta", "Nb", "Nb", "Ta", "K", "K", "K", "K"], "cell": [[5.524, 0.0, 0.0], [0.0, 5.524, 0.0], [0.000159, 0.0, 8.055068]], "positions": [[1.381514, 1.382633, 8.055112], [4.141329, 1.381298, -6.7e-05], [1.382831, 4.142702, 8.055135], [4.142646, 4.141367, -4.4e-05], [-2.8e-05, -3.6e-05, 2.007896], [2.762108, 2.761964, 2.019638], [1.379409, 1.380702, 4.027467], [4.143434, 1.379367, 4.027578], [1.380726, 4.144633, 4.02749], [4.144751, 4.143298, 4.027601], [5.524188, 3.6e-05, 6.047172], [2.762051, 2.762036, 6.03543], [0.0, -0.0, 0.0], [2.762, 2.762, 0.0], [8e-05, -0.0, 4.027534], [2.76208, 2.762, 4.027534], [2.762051, -1.1e-05, 2.01378], [2.8e-05, 2.761989, 2.013754], [2.762108, 1.1e-05, 6.041288], [0.000131, 2.762011, 6.041314]]}}], "superlattice": {"thicknesses_A": {"K₀.₅Ag₀.₅TaO₃": 22.0, "KTa₀.₅Nb₀.₅O₃": 26.2}, "atoms_held": [1, 3, 6, 8, 11, 14, 17, 20, 23, 26, 29, 31, 34, 36, 39, 42, 45, 48, 51, 53, 56, 59, 63, 66, 70, 73, 76, 79, 82, 85, 89, 92, 95, 98, 102, 105, 108, 111, 115, 118], "structure_before_relaxing_A": {"symbols": ["O", "O", "O", "O", "O", "O", "O", "O", "O", "O", "O", "O", "O", "O", "O", "O", "O", "O", "O", "O", "O", "O", "O", "O", "O", "O", "O", "O", "O", "O", "O", "O", "O", "Ta", "Ta", "Ta", "Ta", "Ta", "Ta", "Ta", "Ta", "Ta", "Ta", "Ta", "K", "K", "K", "Ag", "Ag", "Ag", "K", "K", "Ag", "Ag", "Ag", "O", "O", "O", "O", "O", "O", "O", "O", "O", "O", "O", "O", "O", "O", "O", "O", "O", "O", "O", "O", "O", "O", "O", "O", "O", "O", "O", "O", "O", "O", "O", "O", "O", "O", "O", "O", "O", "O", "O", "Ta", "Ta", "Ta", "Nb", "Nb", "Nb", "Nb", "Nb", "Nb", "Nb", "Ta", "Ta", "Ta", "K", "K", "K", "K", "K", "K", "K", "K", "K", "K", "K", "K", "K"], "cell": [[5.524, 0.0, 0.0], [0.0, 5.524, 0.0], [0.000517, 0.0, 48.143694]], "positions": [[1.260047, 1.502472, 47.967281], [1.25953, 1.502472, 7.810759], [1.25953, 1.502472, 15.797931], [4.018122, 1.256121, 7.987279], [4.018122, 1.256121, 15.974451], [1.506395, 4.267879, 48.143587], [1.505878, 4.267879, 7.987065], [1.505878, 4.267879, 15.974237], [4.26447, 4.021528, 8.163586], [4.26447, 4.021528, 16.150758], [0.088741, 0.142979, 1.996793], [0.088741, 0.142979, 9.983965], [0.088741, 0.142979, 17.971137], [2.618862, 2.673316, 1.996793], [2.618862, 2.673316, 9.983965], [2.618862, 2.673316, 17.971137], [1.25953, 1.502472, 4.17], [1.25953, 1.502472, 12.157172], [1.25953, 1.502472, 20.144344], [4.018122, 1.256121, 3.993479], [4.018122, 1.256121, 11.980651], [4.018122, 1.256121, 19.967823], [1.505878, 4.267879, 3.993693], [1.505878, 4.267879, 11.980865], [1.505878, 4.267879, 19.968037], [4.26447, 4.021528, 3.817173], [4.26447, 4.021528, 11.804345], [4.26447, 4.021528, 19.791517], [5.435259, 5.381021, 5.990379], [5.435259, 5.381021, 13.977551], [2.905138, 2.850684, 5.990379], [2.905138, 2.850684, 13.977551], [2.905138, 2.850684, 21.964723], [0.0, 0.0, -0.0], [5.524, 0.0, 7.987172], [5.524, 0.0, 15.974344], [2.762, 2.762, 7.987172], [2.762, 2.762, 15.974344], [5.524, 0.0, 3.993586], [5.524, 0.0, 11.980758], [5.524, 0.0, 19.96793], [2.762, 2.762, 3.993586], [2.762, 2.762, 11.980758], [2.762, 2.762, 19.96793], [2.783319, 5.502613, 1.996793], [2.783319, 5.502613, 9.983965], [2.783319, 5.502613, 17.971137], [0.015, 2.747021, 1.996793], [0.015, 2.747021, 9.983965], [0.015, 2.747021, 17.971137], [2.740681, 0.021387, 5.990379], [2.740681, 0.021387, 13.977551], [5.509, 2.776979, 5.990379], [5.509, 2.776979, 13.977551], [5.509, 2.776979, 21.964723], [1.381394, 1.382633, 23.978534], [1.381553, 1.382633, 32.033602], [1.381712, 1.382633, 40.08867], [4.141368, 1.381298, 23.978423], [4.141527, 1.381298, 32.033491], [4.141686, 1.381298, 40.088559], [4.141845, 1.381298, 48.143627], [1.382711, 4.142702, 23.978557], [1.38287, 4.142702, 32.033625], [1.383029, 4.142702, 40.088693], [4.142685, 4.141367, 23.978446], [4.142844, 4.141367, 32.033514], [4.143003, 4.141367, 40.088582], [4.143162, 4.141367, 48.14365], [5.524011, 5.523964, 25.986386], [5.52417, 5.523964, 34.041454], [5.524329, 5.523964, 42.096522], [2.762147, 2.761964, 25.998128], [2.762306, 2.761964, 34.053196], [2.762465, 2.761964, 42.108264], [1.379448, 1.380702, 28.005957], [1.379607, 1.380702, 36.061025], [1.379766, 1.380702, 44.116093], [4.143473, 1.379367, 28.006068], [4.143632, 1.379367, 36.061136], [4.143791, 1.379367, 44.116204], [1.380765, 4.144633, 28.00598], [1.380924, 4.144633, 36.061048], [1.381083, 4.144633, 44.116116], [4.14479, 4.143298, 28.006091], [4.144949, 4.143298, 36.061159], [4.145108, 4.143298, 44.116227], [5.524068, 3.6e-05, 21.970594], [5.524227, 3.6e-05, 30.025662], [5.524386, 3.6e-05, 38.08073], [0.000545, 3.6e-05, 46.135798], [2.76209, 2.762036, 30.01392], [2.762249, 2.762036, 38.068988], [2.762408, 2.762036, 46.124056], [5.524039, 0.0, 23.97849], [5.524198, 0.0, 32.033558], [5.524357, 0.0, 40.088626], [2.762039, 2.762, 23.97849], [2.762198, 2.762, 32.033558], [2.762357, 2.762, 40.088626], [2.762, 2.762, 0.0], [5.524119, 0.0, 28.006024], [5.524278, 0.0, 36.061092], [5.524437, 0.0, 44.11616], [2.762119, 2.762, 28.006024], [2.762278, 2.762, 36.061092], [2.762437, 2.762, 44.11616], [2.76209, 5.523989, 25.99227], [2.762249, 5.523989, 34.047338], [2.762408, 5.523989, 42.102406], [5.524067, 2.761989, 25.992244], [5.524226, 2.761989, 34.047312], [5.524385, 2.761989, 42.10238], [2.761988, 1.1e-05, 21.96471], [2.762147, 1.1e-05, 30.019778], [2.762306, 1.1e-05, 38.074846], [2.762465, 1.1e-05, 46.129914], [5.52417, 2.762011, 30.019804], [5.524329, 2.762011, 38.074872], [5.524488, 2.762011, 46.12994]]}, "structure_after_relaxing_A": {"symbols": ["O", "O", "O", "O", "O", "O", "O", "O", "O", "O", "O", "O", "O", "O", "O", "O", "O", "O", "O", "O", "O", "O", "O", "O", "O", "O", "O", "O", "O", "O", "O", "O", "O", "Ta", "Ta", "Ta", "Ta", "Ta", "Ta", "Ta", "Ta", "Ta", "Ta", "Ta", "K", "K", "K", "Ag", "Ag", "Ag", "K", "K", "Ag", "Ag", "Ag", "O", "O", "O", "O", "O", "O", "O", "O", "O", "O", "O", "O", "O", "O", "O", "O", "O", "O", "O", "O", "O", "O", "O", "O", "O", "O", "O", "O", "O", "O", "O", "O", "O", "O", "O", "O", "O", "O", "O", "Ta", "Ta", "Ta", "Nb", "Nb", "Nb", "Nb", "Nb", "Nb", "Nb", "Ta", "Ta", "Ta", "K", "K", "K", "K", "K", "K", "K", "K", "K", "K", "K", "K", "K"], "cell": [[5.524, 0.0, 0.0], [0.0, 5.524, 0.0], [0.000517, 0.0, 48.143694]], "positions": [[1.376914, 1.38909, 48.075126], [1.25953, 1.502472, 7.810759], [1.258986, 1.503045, 15.809985], [4.018122, 1.256121, 7.987279], [4.017513, 1.25428, 15.975122], [1.407803, 4.165078, 48.123941], [1.505878, 4.267879, 7.987065], [1.50798, 4.268999, 15.974642], [4.26447, 4.021528, 8.163586], [4.267815, 4.018476, 16.143257], [0.054433, 0.088946, 1.995252], [0.088741, 0.142979, 9.983965], [0.075864, 0.124463, 17.974041], [2.67152, 2.708813, 1.999222], [2.618862, 2.673316, 9.983965], [2.63683, 2.686812, 17.97298], [1.251462, 1.510059, 4.134428], [1.25953, 1.502472, 12.157172], [1.243218, 1.518451, 20.105593], [4.009412, 1.243275, 3.98908], [4.018122, 1.256121, 11.980651], [4.00614, 1.248079, 19.976838], [1.518258, 4.276693, 3.990287], [1.505878, 4.267879, 11.980865], [1.514389, 4.281151, 19.977624], [4.280627, 4.005426, 3.849526], [4.26447, 4.021528, 11.804345], [4.272338, 4.014202, 19.843197], [5.442378, 5.390805, 5.990436], [5.435259, 5.381021, 13.977551], [2.896006, 2.843292, 5.991377], [2.905138, 2.850684, 13.977551], [2.842877, 2.811178, 21.969136], [0.006396, -0.002463, -0.005486], [5.524, 0.0, 7.987172], [5.523096, -0.001233, 15.9753], [2.762, 2.762, 7.987172], [2.763098, 2.762961, 15.975585], [5.521714, -0.003428, 3.993677], [5.524, 0.0, 11.980758], [5.525373, 0.002104, 19.972467], [2.765222, 2.76412, 3.994292], [2.762, 2.762, 11.980758], [2.757448, 2.7591, 19.973363], [2.775877, 5.50963, 1.969109], [2.783319, 5.502613, 9.983965], [2.782055, 5.503745, 17.975237], [0.012289, 2.75036, 1.990962], [0.015, 2.747021, 9.983965], [0.01205, 2.749207, 17.976295], [2.740726, 0.021288, 5.990193], [2.740681, 0.021387, 13.977551], [5.512417, 2.773507, 5.98942], [5.509, 2.776979, 13.977551], [5.510202, 2.772, 21.977293], [1.361451, 1.40115, 23.923226], [1.381553, 1.382633, 32.033602], [1.382206, 1.382304, 40.08488], [4.129365, 1.373171, 23.986546], [4.141527, 1.381298, 32.033491], [4.142232, 1.382273, 40.087466], [4.127203, 1.363576, 48.12604], [1.389401, 4.154178, 23.985653], [1.38287, 4.142702, 32.033625], [1.382287, 4.142334, 40.087471], [4.137027, 4.146705, 24.035959], [4.142844, 4.141367, 32.033514], [4.14226, 4.142263, 40.090187], [4.17329, 4.114725, 48.201715], [5.541602, 5.539774, 25.983363], [5.52417, 5.523964, 34.041454], [5.528323, 5.52856, 42.094591], [2.74591, 2.744619, 25.996368], [2.762306, 2.761964, 34.053196], [2.757904, 2.758326, 42.10612], [1.379907, 1.379683, 28.016672], [1.379607, 1.380702, 36.061025], [1.38095, 1.379654, 44.128063], [4.144331, 1.380227, 28.004665], [4.143632, 1.379367, 36.061136], [4.145144, 1.381294, 44.112501], [1.37926, 4.143393, 28.004741], [1.380924, 4.144633, 36.061048], [1.379374, 4.143871, 44.112806], [4.14339, 4.144411, 27.992315], [4.144949, 4.143298, 36.061159], [4.143826, 4.145088, 44.098778], [5.474247, -0.079838, 21.973852], [5.521468, -0.002809, 30.024584], [5.524386, 3.6e-05, 38.08073], [-0.020083, -0.017347, 46.132607], [2.764843, 2.764568, 30.012831], [2.762249, 2.762036, 38.068988], [2.780625, 2.782225, 46.119759], [5.517154, -0.001994, 23.975843], [5.524198, 0.0, 32.033558], [5.524457, 0.000469, 40.087874], [2.763185, 2.768117, 23.975902], [2.762198, 2.762, 32.033558], [2.761883, 2.761912, 40.08783], [2.759129, 2.750999, -0.004116], [5.524883, 0.001125, 28.004508], [5.524278, 0.0, 36.061092], [5.523084, -0.000789, 44.113324], [2.760914, 2.761162, 28.004768], [2.762278, 2.762, 36.061092], [2.763174, 2.763301, 44.113704], [2.760516, 5.524589, 25.994514], [2.762249, 5.523989, 34.047338], [2.762149, 5.524381, 42.100143], [5.522326, 2.762855, 25.987543], [5.524226, 2.761989, 34.047312], [5.524117, 2.762367, 42.100448], [2.74906, 0.012555, 21.999474], [2.76225, -0.000203, 30.019312], [2.762306, 1.1e-05, 38.074846], [2.763261, -0.000661, 46.121112], [5.523877, 2.762183, 30.019055], [5.524329, 2.762011, 38.074872], [5.525488, 2.760712, 46.12827]]}}, "run_times": ["r²SCAN relaxation of a strained layer in the DFT code, 4 runs (20 atoms): 36 to 69 s each on 16 vCPUs (AMD EPYC, Intel Xeon).", "r²SCAN bands and permittivity of a strained layer in the DFT code (20 atoms): 114 s on 16 vCPUs (AMD EPYC).", "r²SCAN, HSE06, dielectric-dependent hybrid and spin–orbit levels of a strained layer in the DFT code, 2 runs (20 atoms): 95 to 186 s each on 16 vCPUs (AMD EPYC).", "r²SCAN bands and permittivity of a strained layer in the DFT code (20 atoms): 442 s on 16 vCPUs (AMD EPYC).", "r²SCAN relaxation of the superlattice (120 atoms): 129 s on 16 vCPUs (AMD EPYC)."]}